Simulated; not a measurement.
{"formula": "PtZnGe", "space_group": "P4/nmm", "property": "optical response and colour of a metal", "method": {"name": "r²SCAN", "program": "dft", "known_error": "In our tests on 21 metals, its reflectance near 633 nm missed the measured one by 4 percentage points in the median, but by 19 to 28 in copper, TiN and AuAl₂, and in an earlier test by 38 in VN."}, "notes": ["The spectrum is that of independent particles, without local fields or spin–orbit coupling. The free electrons' damping isn't calculated, but taken as 0.1 eV. The transitions between bands are smeared by 0.1 eV, and their lifetimes, which would smooth peaks and dips, are left out.", "A reflectance is a flat surface's at normal incidence, and the colour is that of its mirror reflection in daylight. They and ε are means over polarisations. The film is free-standing and has that mean ε, and the sunlight is AM1.5G. The sphere is far smaller than the wavelength, and a value for a range is a mean over photon energy.", "The lowest plasmon is taken as the first energy at which ε₁ rises through zero with an ε₂ under 2, or under 5 if that zero is sharp. The strongest peak of energy loss can lie far higher. Over 8 eV ε₁ often grazes zero, so the plasmon can be many eV wide, and another zero could have counted. Its energy hasn't been tested against measurement."], "caution": "The crystal's structure or ground state is in some doubt; see the notes after the results.", "structure": {"origin_choice": 2, "cell": {"a": 3.571, "c": 7.365}, "sites": [["Pt", "2c", 0.25, 0.25, 0.2717], ["Zn", "2a", 0.75, 0.25, 0], ["Ge", "2c", 0.25, 0.25, 0.6246]], "relaxed_in": "r²SCAN", "starting_structure": "a calculated one from the Alexandria database"}, "values": {"unscreened_plasma_energy_of_free_electrons_eV": 6.05, "least_unscreened_plasma_energy_over_polarisations_eV": 4.54, "polarisation_of_plasmon_and_onset": "across c", "lowest_plasmon_eV": 17.36, "interband_onset_eV": null, "reflectance_percent": {"450 nm": 57, "550 nm": 57, "633 nm": 59, "650 nm": 60}, "permittivity_at_633_nm": {"ε1": -6.6, "ε2": 15}, "interband_ε2": {"0.5 eV": 95, "0.75 eV": 48, "1 eV": 50, "1.25 eV": 28, "1.5 eV": 19, "2 eV": 15, "3 eV": 11, "5 eV": 10}, "plasmonic_quality_−ε1/ε2_at_633_nm": 0.43, "colour_CIELAB": {"L*": 80, "a*": 1, "b*": 1, "C*": 1}, "sunlight_absorbed_by_an_opaque_piece_percent": 33, "daylight_through_a_10_nm_film_percent": 27, "width_of_hyperbolic_range_eV": 0.0, "absorption_of_a_small_sphere_in_water_um2_per_um3": {"400 to 700 nm": 16, "700 to 1350 nm": 4.4}, "mean_interband_ε2_from_800_to_2500_nm": 43}, "ground_state": {"method": "r²SCAN", "program": "dft", "energy_above_hull_meV_per_atom": 80, "magnetic_order": "none"}, "notes_on_the_results": {"notes": ["The free electrons' plasma energy is 6.05 eV (6.7 across c and 4.5 along c). The plasmon is given for light polarised across c, where the crystal conducts best. That polarisation's ε₁ first rises through zero at 4.03 eV, but with an ε₂ of 9.5 that is too damped to count as a plasmon. The lowest zero that is sharp, or has little loss, is the plasmon at 17.36 eV.", "For light polarised across c, the ε₂ of the transitions between bands is already over 1 at 0.3 eV, the lowest energy that is looked at, so no onset is given. A clear window, in which it stays under 1 just above the plasmon, is looked for only where the plasmon lies under 5 eV.", "At 633 nm, by axis, ε is −12 + 17i across c and 4.6 + 12i along c. Depending on the polarisation, it reflects 68% across c and 41% along c, a contrast of 27 points.", "The absorption of a small sphere of it in water has no strong, clear peak between 0.5 and 5 eV, but rises to 53 μm² per μm³ by 5 eV. The sphere's plasmon needs ε₁ near −3.5 and a small ε₂.", "From 1.77 eV to 4.02 eV, ε₁ is negative for one polarisation and positive for another, and that is the widest of several such stretches. But to count as hyperbolic it has to be larger in size than ε₂ in both, and no such range is 0.05 eV wide. Within that stretch it comes nearest at 2.20 eV, where ε is −9.5 + 16i across c and 6.8 + 14i along c.", "The remaining notes are on the crystal's structure and ground state.", "Another structure of this formula, one from Alexandria in space group F-43m, lies 49 meV per atom below the crystal."]}, "run_times": {"this_property": ["r²SCAN single point with independent-particle optics (6 atoms, 576 k-points, 85 bands, k·p interpolation between the k-points): 88 s on 4 vCPUs (AMD EPYC)."]}}